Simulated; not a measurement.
{"formula": "Ca3Pd4Bi8", "space_group": "Pbam", "property": "plasma frequency and Fermi velocity", "method": {"name": "r²SCAN+rVV10", "program": "The DFT code and BoltzTraP2 26.3.1", "known_error": "In our tests on 28 metals, its plasma frequencies missed the measured ones by 13% in the median and were mostly too high, most of all in the magnets Fe and FeSn, at 1.7 and 2.6 times the measured."}, "notes": ["BoltzTraP2 interpolated the bands from 918 irreducible k-points. The sums over the Fermi surface are at 300 K, without spin–orbit coupling. The plasma frequency is Drude's, unscreened. All electrons are taken to have one mean free path λ, which isn't calculated. Correlations that make electrons heavier are left out."], "structure": {"cell": {"a": 10.841, "b": 17.048, "c": 4.173}, "sites": [["Ca", "2a", 0, 0, 0], ["Ca", "4g", 0.1415, 0.3005, 0], ["Pd", "4g", 0.072, 0.8243, 0], ["Pd", "4h", 0.0454, 0.4217, 0.5], ["Bi", "4g", 0.1287, 0.5379, 0], ["Bi", "4h", 0.1053, 0.1439, 0.5], ["Bi", "4h", 0.1106, 0.7137, 0.5], ["Bi", "4h", 0.1966, 0.9137, 0.5]], "relaxed_in": "r²SCAN+rVV10", "starting_structure": "a measured one from the Crystallography Open Database"}, "values": {"plasma_frequency_eV": 3.3, "rms_fermi_velocity_1e5_m_per_s": 5.45, "resistivity_times_mean_free_path_1e-16_ohm_m2": 26.4, "lowest_plasma_frequency_eV": 2.46, "highest_plasma_frequency_eV": 4.24, "resistivity_times_mean_free_path_along_best_axis_1e-16_ohm_m2": 17.6, "resistivity_times_mean_free_path_along_worst_axis_1e-16_ohm_m2": 41.4}, "ground_state": {"method": "r²SCAN+rVV10", "program": "dft", "energy_above_hull_meV_per_atom": 0, "magnetic_order": "none"}, "notes_on_the_results": {"notes": ["The plasma frequency is 4.24 eV along c, 2.94 along a and 2.46 along b, with a root mean square of 3.30. On their own k-mesh, these sums have 0.36 states per eV and atom at the Fermi level.", "The resistivity times λ is 17.6 × 10⁻¹⁶ Ω m² along c, 30.5 along a and 41.4 along b, with a harmonic mean of 26.4."]}, "run_times": {"this_property": ["r²SCAN+rVV10 single point with band energies, 10 runs (30 atoms, 60 k-points): from 43 s (bands at 28 k-points) to 3.5 min (bands at 459 k-points) on 16 vCPUs (AMD EPYC), summing to 24 min.", "BoltzTraP2, band interpolation and Boltzmann transport, 5 runs (30 atoms): from 2 s (14 bands, 28 irreducible k-points) to 8 s (15 bands, 918 irreducible k-points) on 4 vCPUs, summing to 25 s.", "Together these used 6.5 vCPU-hours."]}}